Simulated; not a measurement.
{"formula": "DyPd2Si2", "space_group": "I4/mmm", "property": "surface energy and work function", "of": {"face": "(0 0 1)", "termination": "half a plane of Dy, with Si at 1.16 Å beneath it as cut"}, "method": {"name": "r²SCAN on a slab", "program": "our DFT code", "known_error": "In our r²SCAN tests, work functions were 0.2 eV too low on average and up to 0.7 (37 faces of 16 crystals), and five elements' mean surface energies within 21% of measurement; compounds' are untested."}, "notes": ["The surface stress is rough: in our test on one face of a metal, it went from 0.8 to 1.9 N/m with the mesh and the thickness.", "The cut leaves half of one plane on each side, and a face that ends in a whole plane can have very different values.", "The cut breaks 23.5 Dy–Pd (3.22 Å), 23.5 Dy–Si (3.14 Å) and 5.9 Si–Si (2.32 Å) bonds per nm², for the two new faces together.", "The slab is bare and stoichiometric. A learned potential (PET-OMat) chose its cut and starting positions, from which r²SCAN relaxed it. A reconstruction may have been missed, and no other thickness was tried.", "The remaining notes are on the crystal's structure and ground state.", "Dy is calculated as trivalent, with its 4f electrons held in the core, so their moment and levels are left out. Its PAW file is pslibrary's, regenerated with an added f projector that was set by agreement with VASP."], "caution": "The crystal's structure or ground state is in some doubt; see the notes after the results.", "structure": {"cell": {"a": 4.129, "c": 9.902}, "sites": [["Dy", "2a", 0, 0, 0], ["Pd", "4d", 0, 0.5, 0.25], ["Si", "4e", 0, 0, 0.3831]], "relaxed_in": "r²SCAN", "starting_structure": "a calculated one from the Materials Project", "slab": {"atoms": 30, "thickness_A": 14.9, "surface_cell": {"a": 4.13, "b": 8.26, "gamma": 90.0}}}, "values": {"surface_energy_J_per_m2": 1.87, "work_function_eV": 2.93, "tensile_surface_stress_averaged_over_directions_N_per_m": 0.7, "outer_atoms_move_out_from_slab_middle_A": {"Dy": -0.35}}, "ground_state": {"method": "r²SCAN", "program": "our DFT code", "energy_above_hull_meV_per_atom": 0, "magnetic_order_without_4f_moments": "none"}, "notes_on_the_results": {"notes": ["Another cut of this face gives 1.8 J/m², as the mean of its two sides.", "Another cut of this face gives 1.65 J/m², as the mean of its two sides.", "The remaining notes are on the crystal's structure and ground state.", "Learned potentials relaxed some other structures of this formula and put them higher, and DFT didn't calculate them, so one may still be lower."]}, "run_times": {"this_property": ["The learned potential PET-OMat, first guess at the structure, which DFT may not use (5 atoms): 12 s on 4 vCPUs (AMD EPYC).", "The learned potential PET-OMat, screening and relaxations of candidate slabs, 4 runs (at most 112 atoms): from 30 s (1 face) to 2.5 min (12 faces) on 16 vCPUs (AMD EPYC), summing to 4.5 min.", "Our DFT code, r²SCAN relaxation in a fixed cell, 6 runs (cell with vacuum): from 11 s (15 atoms, 81 k-points, 4 steps) to 90 s (30 atoms, 45 k-points, 5 steps) on 16 vCPUs, summing to 5.3 min.", "Our DFT code, r²SCAN single point, 8 runs: from 22 s (10 atoms, 1,372 k-points) to 74 s (40 atoms, 84 k-points, cell with vacuum) on 16 vCPUs (AMD EPYC), summing to 6.4 min.", "Our DFT code, r²SCAN single point, 4 runs: from 18 s (5 atoms, 14×14×14 k-mesh) to 67 s (5 atoms, 2,548 k-points) on 4 vCPUs (AMD EPYC), summing to 3.1 min.", "Together these used 4.6 vCPU-hours.", "These runs were for 6 cuts of its faces together."]}}